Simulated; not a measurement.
{"material": "MoSe₂ on GeH", "family": "stacked monolayers of unlike semiconductors", "design": {"first": "GeH", "second": "MoSe2"}, "what": "The band offsets of one monolayer on another. The barrier for an electron is the second sheet's conduction edge less the first's, and for a hole the first's valence edge less the second's. Where a sheet's two faces are of different elements, the one named last faces the other sheet. A polar sheet's free structure may be given either way up. No sheet's stability was tested. Structures are Cartesian, in Å.", "method": "Each free sheet is relaxed in r²SCAN+rVV10 within its structure type, after a rough relaxation in PBEsol. Its band edges against the vacuum are HSE06's, with r²SCAN's shift by spin–orbit coupling. A slightly strained common cell, relaxed in r²SCAN+rVV10, adds the dipole that joining makes. It stands for a twisted or incommensurate stack, on which the spacing and binding depend. The sheets' mixing of states and screening of each other are left out, as are excitons, and an alloy is one ordered cell. All is in VASP, without spin polarisation.", "check_against_measurements": {"summary": "No barrier for electrons was scored against a measurement in this family. Five between dichalcogenides of Mo, W or Pt were missed by 0.07 eV on average (Baranowski 2017, Li 2021, Catanzaro 2023, Zhao 2024, Zhang 2025). The one that was found for another sheet, from MoS₂ into BN, is converted from two measurements for holes that disagree (Xing 2020, Huberich 2026), and the calculation is 1.3 eV under their mean. The barrier for holes failed its check, mostly through doubtful measurements that it missed by up to 2.8 eV, as from WSe₂ into SnS₂ (Zribi 2019). It was 0.4 to 0.5 eV too small into BN from three dichalcogenides (Ulstrup 2019, Sushko 2020, Magorrian 2022), and 0.4 too large from MoSe₂ into PbI₂ (Xiao 2020). From WS₂ into GaS it is 0.97 eV, against 0.58 for stoichiometric GaS and 0.92 for a sulphur-poor film (Lu 2021). The least change below is a guess from those misses. No binding energy was checked.", "properties": {"barrier for electrons": {"bar": "unchecked", "least_change_taken_as_resolved": "0.6 eV"}}, "failed": {"barrier for holes": "an error in a change of 1.12 eV, against a bar of 0.35 and 1.07 for predicting no change, mostly through three doubtful measurements among nine"}}, "caution": "Some of these results are doubtful; see the notes after them.", "first": {"name": "GeH", "formula": "GeH", "structure_type": "a honeycomb capped on both sides", "edges_against_the_facing_vacuum_eV": {"r2SCAN": {"valence": -5.007, "conduction": -3.434}, "HSE06": {"valence": -5.224, "conduction": -3.176}, "HSE06_with_spin_orbit_shift": {"valence": -5.13, "conduction": -3.178}}, "edges_in_this_cell's_zone": ["Γ", "Γ"], "gap_eV": 1.952, "least_direct_gap_eV": 1.952, "vacuum_rise_from_far_to_facing_side_eV": -0.0, "before_relaxing": {"symbols": ["H", "Ge", "Ge", "H"], "cell": [[4.008, 0.0, 0.0], [-2.004, 3.47103, 0.0], [0.0, 0.0, 17.656641]], "positions": [[0.0, 0.0, 7.0], [0.0, 0.0, 8.51], [-0.0, 2.31402, 9.146641], [-0.0, 2.31402, 10.656641]]}, "relaxed": {"symbols": ["H", "Ge", "Ge", "H"], "cell": [[3.999243, 0.0, 0.0], [-1.999622, 3.463446, 0.0], [0.0, 0.0, 17.814581]], "positions": [[0.0, 0.0, 7.0], [0.0, 0.0, 8.537005], [0.0, 2.308964, 9.277576], [0.0, 2.308964, 10.814581]]}}, "second": {"name": "MoSe2", "formula": "MoSe2", "structure_type": "trigonal prisms, like MoS₂", "edges_against_the_facing_vacuum_eV": {"r2SCAN": {"valence": -5.551, "conduction": -3.987}, "HSE06": {"valence": -5.744, "conduction": -3.84}, "HSE06_with_spin_orbit_shift": {"valence": -5.643, "conduction": -3.849}}, "edges_in_this_cell's_zone": ["K", "K"], "gap_eV": 1.795, "least_direct_gap_eV": 1.795, "vacuum_rise_from_far_to_facing_side_eV": 0.0, "before_relaxing": {"symbols": ["Se", "Mo", "Se"], "cell": [[3.3536, 0.0, 0.0], [-1.6768, 2.904303, 0.0], [0.0, 0.0, 17.349461]], "positions": [[-0.0, 1.936202, 7.0], [0.0, 0.0, 8.674731], [-0.0, 1.936202, 10.349461]]}, "relaxed": {"symbols": ["Se", "Mo", "Se"], "cell": [[3.307754, 0.0, 0.0], [-1.653877, 2.864599, 0.0], [0.0, 0.0, 17.318361]], "positions": [[-0.0, 1.909733, 7.0], [-0.0, 0.0, 8.65918], [-0.0, 1.909733, 10.318361]]}}, "alignment": "type II, with electrons in MoSe₂ and holes in GeH, 1.29 eV apart", "barriers_from_first_into_second_eV": {"electron": -0.659, "hole": 0.502}, "stack": {"principal_strains": [[-0.003, -0.003], [0.003, 0.003]], "spacing_A": 2.711, "rigid_binding_meV_per_A2": 9.9, "rise_of_second_sheet_by_the_dipole_eV": 0.012, "before_relaxing": {"symbols": ["H", "Ge", "Ge", "H", "H", "Ge", "Ge", "H", "H", "Ge", "Ge", "H", "H", "Ge", "Ge", "H", "H", "Ge", "Ge", "H", "H", "Ge", "Ge", "H", "H", "Ge", "Ge", "H", "H", "Ge", "Ge", "H", "H", "Ge", "Ge", "H", "Se", "Mo", "Se", "Se", "Mo", "Se", "Se", "Mo", "Se", "Se", "Mo", "Se", "Se", "Mo", "Se", "Se", "Mo", "Se", "Se", "Mo", "Se", "Se", "Mo", "Se", "Se", "Mo", "Se", "Se", "Mo", "Se", "Se", "Mo", "Se", "Se", "Mo", "Se", "Se", "Mo", "Se"], "cell": [[11.962056, 0.0, 0.0], [-5.981029, 10.359444, 0.0], [0.0, 0.0, 23.850942]], "positions": [[0.0, 0.0, 7.0], [0.0, 0.0, 8.537005], [0.0, 2.302099, 9.277576], [0.0, 2.302099, 10.814581], [-1.993676, 3.453148, 7.0], [-1.993676, 3.453148, 8.537005], [-1.993676, 5.755247, 9.277576], [-1.993676, 5.755247, 10.814581], [-3.987353, 6.906296, 7.0], [-3.987353, 6.906296, 8.537005], [-3.987352, 9.208395, 9.277576], [-3.987352, 9.208395, 10.814581], [3.987352, 0.0, 7.0], [3.987352, 0.0, 8.537005], [3.987352, 2.302099, 9.277576], [3.987352, 2.302099, 10.814581], [1.993676, 3.453148, 7.0], [1.993676, 3.453148, 8.537005], [1.993676, 5.755247, 9.277576], [1.993676, 5.755247, 10.814581], [-0.0, 6.906296, 7.0], [-0.0, 6.906296, 8.537005], [-0.0, 9.208395, 9.277576], [-0.0, 9.208395, 10.814581], [7.974704, 0.0, 7.0], [7.974704, 0.0, 8.537005], [7.974704, 2.302099, 9.277576], [7.974704, 2.302099, 10.814581], [5.981028, 3.453148, 7.0], [5.981028, 3.453148, 8.537005], [5.981028, 5.755247, 9.277576], [5.981028, 5.755247, 10.814581], [3.987352, 6.906296, 7.0], [3.987352, 6.906296, 8.537005], [3.987352, 9.208395, 9.277576], [3.987352, 9.208395, 10.814581], [8.591423, 1.232507, 16.850942], [9.971661, 2.560641, 15.191762], [8.591423, 1.232507, 13.532581], [6.291028, 3.623148, 16.850942], [7.671265, 4.951282, 15.191762], [6.291028, 3.623148, 13.532581], [5.37087, 0.435627, 16.850942], [6.751107, 1.763761, 15.191762], [5.37087, 0.435627, 13.532581], [3.990632, 6.013789, 16.850942], [5.370869, 7.341923, 15.191762], [3.990632, 6.013789, 13.532581], [3.070474, 2.826268, 16.850942], [4.450711, 4.154402, 15.191762], [3.070474, 2.826268, 13.532581], [-3.830713, 9.998191, 16.850942], [3.530554, 0.96688, 15.191762], [-3.830713, 9.998191, 13.532581], [1.690236, 8.40443, 16.850942], [3.070474, 9.732564, 15.191762], [1.690236, 8.40443, 13.532581], [0.770078, 5.216909, 16.850942], [2.150316, 6.545043, 15.191762], [0.770078, 5.216909, 13.532581], [-0.150079, 2.029387, 16.850942], [1.230158, 3.357521, 15.191762], [-0.150079, 2.029387, 13.532581], [4.91079, 9.20131, 16.850942], [0.31, 0.17, 15.191762], [4.91079, 9.20131, 13.532581], [-1.530317, 7.60755, 16.850942], [-0.15008, 8.935684, 15.191762], [-1.530317, 7.60755, 13.532581], [9.511581, 4.420028, 16.850942], [-1.070238, 5.748162, 15.191762], [9.511581, 4.420028, 13.532581], [7.211186, 6.810669, 16.850942], [-3.370633, 8.138803, 15.191762], [7.211186, 6.810669, 13.532581]]}, "relaxed": {"symbols": ["H", "Ge", "Ge", "H", "H", "Ge", "Ge", "H", "H", "Ge", "Ge", "H", "H", "Ge", "Ge", "H", "H", "Ge", "Ge", "H", "H", "Ge", "Ge", "H", "H", "Ge", "Ge", "H", "H", "Ge", "Ge", "H", "H", "Ge", "Ge", "H", "Se", "Mo", "Se", "Se", "Mo", "Se", "Se", "Mo", "Se", "Se", "Mo", "Se", "Se", "Mo", "Se", "Se", "Mo", "Se", "Se", "Mo", "Se", "Se", "Mo", "Se", "Se", "Mo", "Se", "Se", "Mo", "Se", "Se", "Mo", "Se", "Se", "Mo", "Se", "Se", "Mo", "Se"], "cell": [[11.962056, 0.0, 0.0], [-5.981029, 10.359444, 0.0], [0.0, 0.0, 23.83969]], "positions": [[-7.9e-05, -0.000273, 7.000235], [-1.3e-05, 3.7e-05, 8.537753], [0.000437, 2.302377, 9.277004], [0.000658, 2.303073, 10.812295], [-1.993925, 3.453321, 7.000013], [-1.993208, 3.453666, 8.537326], [-1.993306, 5.7557, 9.279867], [-1.993169, 5.755923, 10.817047], [7.974726, 6.905739, 7.000042], [7.975346, 6.906344, 8.537278], [-3.987829, 9.207049, 9.27834], [-3.987719, 9.206223, 10.814519], [3.987416, -0.00028, 7.000118], [3.987665, -0.000638, 8.537558], [3.988031, 2.301283, 9.278728], [3.988925, 2.3011, 10.815661], [1.994178, 3.453414, 7.0], [1.993315, 3.453536, 8.537333], [1.994418, 5.755708, 9.279833], [1.994872, 5.755908, 10.816928], [0.000173, 6.906241, 7.000158], [3.5e-05, 6.906276, 8.537619], [-4.3e-05, 9.207965, 9.2805], [-0.000131, 9.207878, 10.817925], [7.974321, 0.00016, 7.00013], [7.974412, -0.000571, 8.537571], [7.974588, 2.302631, 9.279171], [7.973963, 2.303335, 10.816427], [5.98102, 3.4533, 7.000024], [5.981043, 3.453046, 8.537246], [5.980871, 5.755374, 9.279706], [5.980689, 5.75478, 10.81749], [3.987591, 6.906272, 7.000086], [3.986659, 6.906307, 8.537386], [3.986366, 9.208565, 9.278736], [3.985315, 9.208526, 10.815172], [8.591303, 1.232851, 16.838885], [9.971075, 2.560331, 15.184303], [8.593116, 1.229954, 13.526979], [6.290758, 3.623081, 16.838419], [7.671084, 4.951195, 15.181772], [6.290772, 3.623001, 13.52331], [5.37086, 0.435707, 16.838439], [6.751188, 1.763837, 15.181723], [5.371104, 0.436678, 13.523909], [3.990749, 6.014108, 16.838342], [5.371407, 7.341569, 15.182469], [3.990034, 6.013911, 13.523663], [3.070384, 2.826395, 16.839031], [4.45064, 4.154661, 15.181992], [3.067706, 2.827975, 13.528728], [-3.8306, 9.998083, 16.839103], [3.531115, 0.967851, 15.18354], [-3.829904, 10.001684, 13.531154], [1.690462, 8.404148, 16.838139], [3.07101, 9.73181, 15.182911], [1.690574, 8.404205, 13.522665], [0.77004, 5.216877, 16.838464], [2.15014, 6.544803, 15.181534], [0.767267, 5.215728, 13.526189], [-0.15001, 2.029378, 16.83969], [1.229629, 3.357791, 15.184636], [-0.15105, 2.027974, 13.535386], [4.911176, 9.201355, 16.83908], [0.310407, 0.169787, 15.185839], [4.914017, 9.201256, 13.530006], [-1.530814, 7.607597, 16.83835], [-0.149921, 8.935854, 15.181248], [-1.530623, 7.608617, 13.523294], [-2.450413, 4.420226, 16.838548], [-1.07109, 5.748047, 15.182008], [-2.451425, 4.418061, 13.525452], [7.211048, 6.810981, 16.838569], [-3.370412, 8.139109, 15.182408], [7.212462, 6.811633, 13.524593]]}}, "notes_on_the_results": {"warnings": ["One barrier is too near zero for this method to settle the type of alignment."]}, "run_times": ["r²SCAN+rVV10 relaxation of a free sheet in VASP, on 8×8 k-points (4 atoms): 182 s on 16 vCPUs (Intel Xeon).", "r²SCAN and HSE06 bands of a free sheet in VASP, on 12×12 k-points (4 atoms): 106 s on 16 vCPUs (AMD EPYC).", "r²SCAN bands of a free sheet with spin–orbit coupling in VASP, on 24×24 k-points (4 atoms): 219 s on 16 vCPUs (AMD EPYC).", "r²SCAN+rVV10 relaxation of a free sheet in VASP, on 10×10 k-points (3 atoms): 293 s on 16 vCPUs (Intel Xeon).", "r²SCAN and HSE06 bands of a free sheet in VASP, on 18×18 k-points (3 atoms): 258 s on 16 vCPUs (Intel Xeon).", "r²SCAN bands of a free sheet with spin–orbit coupling in VASP, on 36×36 k-points (3 atoms): 449 s on 16 vCPUs (Intel Xeon).", "r²SCAN+rVV10 search for the stack's spacing in VASP, on 2×2 k-points (75 atoms): 483 s on 60 vCPUs (AMD EPYC).", "r²SCAN+rVV10 relaxation of the stack in VASP, on 2×2 k-points (75 atoms): 823 s on 60 vCPUs (AMD EPYC).", "r²SCAN+rVV10 energy and dipole of the stack in VASP, on 2×2 k-points (75 atoms): 549 s on 60 vCPUs (AMD EPYC).", "r²SCAN+rVV10 energy and dipole of the stack's lower sheet in VASP, on 2×2 k-points (36 atoms): 361 s on 60 vCPUs (AMD EPYC).", "r²SCAN+rVV10 energy and dipole of the stack's upper sheet in VASP, on 2×2 k-points (39 atoms): 393 s on 60 vCPUs (AMD EPYC)."]}